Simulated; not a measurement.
{"property": "core-level binding energies and their shifts (XPS)", "surface": "bare TiN(100)", "species": "EtCOOH (propionic acid), after a reaction on the surface. It is split into C3H5O2 (bonded to the surface's Ti) and H (bonded to the surface's Ti). Within the adsorbate 1 O–H bond opened.", "structure_from": "r²SCAN+rVV10 in our DFT code relaxed it, after a search with a learned potential. That search was for the whole adsorbate and met this product on the way, so other products may lie lower, and the barrier to it wasn't calculated. In that functional it lies at -2.47 eV from the clean slab and the free adsorbate.", "series": ["Core levels of the products of the adsorption of the carboxylic acids, RCOOH, on bare TiN(100), changing the group R", "Core levels of the products of the adsorption of ethyl compounds, EtX, on bare TiN(100), changing the head group X", "Core levels of the products of the adsorption of EtCOOH on the bare (100) faces of cubic nitrides and carbides, changing the compound", "Core levels of the products of the adsorption of EtCOOH on the metals, nitrides and oxides that meet in selective deposition, changing the surface"], "slab": "The slab was cut from the bulk crystal, with 4 atomic layers. The lowest 2 are held at the bulk's places. Here its cell has 52 Ti, 52 N, 3 C, 2 O and 6 H in all, on 1.16 nm², which makes 0.86 of the added species per nm².", "definition": "A binding energy is the energy that takes one electron out of that atom's core shell, with the other electrons relaxed and the nuclei held, as in the main line of an X-ray photoelectron spectrum (XPS). It counts from the Fermi level. For a shift from a gas, the clean face's work function is added. A shift is this line less the other, so that a positive one is a higher binding energy. Its initial-state part is the change in the depth of the shell's Kohn–Sham level without a hole, and its final-state part is the rest, which is negative where the hole is better screened. Satellites, multiplets and vibrations are left out.", "method": "Plane-wave PAW DFT in VASP 6.6.1, in r²SCAN, RPBE and PBEsol, all on that one structure, with a cutoff of 450 eV, real-space projectors, Gaussian smearing of 0.15 eV, a Γ-centred 3×3 mesh, and the Coulomb kernel cut off across the vacuum. The PAW files are Ti_sv, N_GW, C, O and H. Each energy is the difference of two self-consistent total energies, with and without the hole (ΔSCF). The hole is spherical and has no spin, and the rest of the core is frozen. The runs have no spin. The electron goes to the Fermi level. Our own classical correction, for a charge and its mirror image with the calculated dipole, takes out the repulsion of the hole's periodic images. Charges are Bader's, from critic2, and count the hole's own. They're only a rough guide to a shift, since a hole makes its atom's basin swell, and the border between two atoms of one element moves easily. So a species' gain of Bader electrons overstates what the hole draws from the slab, most of all where its atom is bonded to the surface. A bond here is a distance within about 0.4 Å of the sum of two covalent radii.", "scale": "The calculation gives only differences, so each functional is made to match one measured line of each element, which no shift depends on: O 1s at 539.9 eV in H2O gas (as given by Ozaki et al., 2016); C 1s at 290.84 eV in CH4 gas (as given by Wang and Chong, 2025); Ti 2p3/2 at 453.8 eV from the Fermi level in titanium (as given by the X-Ray Data Booklet); N 1s at 405.52 eV in NH3 gas (as given by Jana and Herbert, 2023).", "known_errors": "Our lab check was on faces of metals, clean and with atoms or small molecules. r²SCAN missed 19 measured shifts of the substrate's own top atoms by 0.07 eV on average, or 20% of their mean size (RPBE by 0.06 eV and PBEsol by 0.06 eV), and by 0.1 at most, and had the right sign in 15 of the 15 of 0.2 eV or more. It missed 34 binding energies by 0.20 eV on average, or 0.05% (RPBE by 0.26 eV and PBEsol by 0.27 eV), and by 0.7 at most. In a change of those from one species or surface to another it missed by 0.29 eV, or 23% of the changes' mean size. That met our own marks. It had no case like this one, with such a species on this sort of substrate, so these values' errors may be larger. The scale of Ti is set in a metallic crystal, and carries over to other materials less well. On such scales r²SCAN's binding energies of gases were off from measurements by -0.1 to +0.1 eV for Sn, -1.2 to -0.3 eV for Ti, -1.1 to -0.3 eV for Cr, +0.3 to +0.4 eV for Fe and +0.2 to +0.9 eV for Co (at most 0.3%), and no other element was tested. A distance between such a line and another element's has that error too, and shifts between like compounds should be surer. On the molecules by which we chose the PAW files, r²SCAN's shifts differed on average from those of all-electron PySCF, whose whole core relaxes, by 0.03 eV for O (2%; 8 molecules; 0.05 eV in the final-state part alone), 0.05 eV for C (1%; 10 molecules; 0.03 eV in the final-state part alone), 0.09 eV for Ti (3%; 3 molecules; 0.10 eV in the final-state part alone) and 0.04 eV for N (1%; 8 molecules; 0.02 eV in the final-state part alone). In tests on Al, Cu or Ru, a line moved by 0.02 eV on average and 0.07 at most with the holes twice as far apart, at the same coverage (6 holes, in PBEsol); by 0.01 eV on average and 0.02 at most with a finer k-mesh (6 holes, in PBEsol); by 0.04 eV on average and 0.14 at most with a cutoff of 600 eV and exact projectors (6 holes, in r²SCAN). At the top of a tall species the holes' distance moved one by 0.11 eV. No thicker slab of a metal was tested. No shift of a surface species from a free molecule was checked against measurements, and such a one also has the error of the face's vacuum level. The lines are for this coverage, and include the field of the species in the other cells. In three PBEsol tests outside metals, a quarter of the coverage moved a line by 0.14 to 0.37 eV, or 14 to 27% of the species' change to the vacuum level. A line also depends on its structure: bonds 0.02 Å shorter moved one molecule's Hf 4f by 0.22 eV.", "substrate": {"about": "Its own lines are of a hole in a supercell of 128 atoms of the bulk crystal, at the slab's calculated lattice. The scales' crystals have lattices of their own, so even a pure metal's line can differ a little from the one that sets its scale.", "binding_energy_eV": {"Ti 2p3/2": {"r²SCAN": 454.73, "RPBE": 454.75, "PBEsol": 454.76}, "N 1s": {"r²SCAN": 397.22, "RPBE": 397.22, "PBEsol": 397.43}}, "clean_face's_work_function_eV": {"r²SCAN": 2.71, "RPBE": 2.63, "PBEsol": 2.91}, "work_function_with_the_species_in_r²SCAN_eV": 3.21}, "lines": [{"line": "O 1s", "atom": "O1", "which_is": "O in C3H5O2, bonded to C, and to Ti of the surface", "atoms_like_it_with_itself": 2, "bond_lengths_ang": {"C": [1.27], "surface Ti": [2.06]}, "height_over_the_clean_face's_outermost_heavy_atom_ang": 2.0, "binding_energy_eV": {"r²SCAN": 532.04, "RPBE": 531.87, "PBEsol": 531.97}, "shifts": [{"from": "free EtCOOH's O bonded to C", "eV": {"r²SCAN": -3.31, "RPBE": -3.45, "PBEsol": -3.25}, "initial-state_part_in_r²SCAN_eV": -0.44, "final-state_part_in_r²SCAN_eV": -2.87}], "in_r²SCAN": {"bader_charge_without_and_with_the_hole_e": [-1.25, -0.76], "species'_gain_of_bader_electrons_with_the_hole": 0.53, "correction_for_the_hole's_images_already_included_eV": -0.03}}, {"line": "C 1s", "atom": "C2", "which_is": "C in C3H5O2, bonded to 2 O and C", "atoms_like_it_with_itself": 1, "bond_lengths_ang": {"O": [1.26, 1.27], "C": [1.51]}, "height_over_the_clean_face's_outermost_heavy_atom_ang": 2.6, "binding_energy_eV": {"r²SCAN": 287.6, "RPBE": 287.35, "PBEsol": 287.49}, "shifts": [{"from": "free EtCOOH's C bonded to 2 O and C", "eV": {"r²SCAN": -4.66, "RPBE": -4.7, "PBEsol": -4.48}, "initial-state_part_in_r²SCAN_eV": -0.74, "final-state_part_in_r²SCAN_eV": -3.92}], "in_r²SCAN": {"bader_charge_without_and_with_the_hole_e": [1.64, 0.39], "species'_gain_of_bader_electrons_with_the_hole": 0.92, "correction_for_the_hole's_images_already_included_eV": 0.0}}, {"line": "C 1s", "atom": "C3", "which_is": "C in C3H5O2, bonded to 2 H and 2 C", "atoms_like_it_with_itself": 1, "bond_lengths_ang": {"H": [1.09, 1.09], "C": [1.51, 1.52]}, "height_over_the_clean_face's_outermost_heavy_atom_ang": 4.1, "doubt": "With a hole in every cell the work function is under 2 eV, so the species probably draws too many electrons. In one such test, putting the holes twice as far apart cut those by 30%, and the line by 0.11 eV. The hole draws much of an electron from the slab, although it lies over 4 Å above the surface. That state may be weak in a spectrum, whose main line would then lie higher.", "binding_energy_eV": {"r²SCAN": 286.26, "RPBE": 286.13, "PBEsol": 286.1}, "shifts": [{"from": "free EtCOOH's C bonded to 2 H and 2 C", "eV": {"r²SCAN": -2.46, "RPBE": -2.59, "PBEsol": -2.45}, "initial-state_part_in_r²SCAN_eV": -0.93, "final-state_part_in_r²SCAN_eV": -1.53}], "in_r²SCAN": {"bader_charge_without_and_with_the_hole_e": [0.08, -1.08], "species'_gain_of_bader_electrons_with_the_hole": 0.52, "correction_for_the_hole's_images_already_included_eV": -0.16}}, {"line": "C 1s", "atom": "C4", "which_is": "C in C3H5O2, bonded to 3 H and C", "atoms_like_it_with_itself": 1, "bond_lengths_ang": {"H": [1.09, 1.09, 1.09], "C": [1.52]}, "height_over_the_clean_face's_outermost_heavy_atom_ang": 4.7, "doubt": "With a hole in every cell the work function is under 2 eV, so the species probably draws too many electrons. In one such test, putting the holes twice as far apart cut those by 30%, and the line by 0.11 eV. The hole draws much of an electron from the slab, although it lies over 4 Å above the surface. That state may be weak in a spectrum, whose main line would then lie higher.", "binding_energy_eV": {"r²SCAN": 286.26, "RPBE": 286.06, "PBEsol": 286.06}, "shifts": [{"from": "free EtCOOH's C bonded to 3 H and C", "eV": {"r²SCAN": -1.97, "RPBE": -2.2, "PBEsol": -1.99}, "initial-state_part_in_r²SCAN_eV": -0.83, "final-state_part_in_r²SCAN_eV": -1.14}], "in_r²SCAN": {"bader_charge_without_and_with_the_hole_e": [0.01, -1.19], "species'_gain_of_bader_electrons_with_the_hole": 0.58, "correction_for_the_hole's_images_already_included_eV": -0.08}}, {"line": "Ti 2p3/2", "atom": "Ti5", "which_is": "surface Ti bonded to 5 N, and to O of the species", "atoms_like_it_with_itself": 2, "bond_lengths_ang": {"N": [2.12, 2.12, 2.13, 2.13, 2.14], "species O": [2.06]}, "height_over_the_clean_face's_outermost_heavy_atom_ang": 0.0, "binding_energy_eV": {"r²SCAN": 455.13, "RPBE": 455.1, "PBEsol": 455.09}, "shifts": [{"from": "the substrate's own line", "eV": {"r²SCAN": 0.41, "RPBE": 0.34, "PBEsol": 0.33}, "initial-state_part_in_r²SCAN_eV": 0.49, "final-state_part_in_r²SCAN_eV": -0.08}], "in_r²SCAN": {"bader_charge_without_and_with_the_hole_e": [1.95, 1.57], "correction_for_the_hole's_images_already_included_eV": 0.0}}, {"line": "Ti 2p3/2", "atom": "Ti6", "which_is": "surface Ti bonded to H and 5 N", "atoms_like_it_with_itself": 1, "bond_lengths_ang": {"H": [1.76], "N": [2.11, 2.11, 2.12, 2.13, 2.22]}, "height_over_the_clean_face's_outermost_heavy_atom_ang": 0.1, "binding_energy_eV": {"r²SCAN": 455.03, "RPBE": 454.95, "PBEsol": 454.9}, "shifts": [{"from": "the substrate's own line", "eV": {"r²SCAN": 0.3, "RPBE": 0.2, "PBEsol": 0.14}, "initial-state_part_in_r²SCAN_eV": 0.22, "final-state_part_in_r²SCAN_eV": 0.08}], "in_r²SCAN": {"bader_charge_without_and_with_the_hole_e": [1.89, 1.5], "correction_for_the_hole's_images_already_included_eV": 0.0}}], "agreement_of_the_functionals": {"shifts_whose_sign_they_agree_on": 6, "shifts_whose_sign_they_disagree_on": 0, "their_mean_span": "0.17 eV, or 8% of the shifts' mean size"}, "clean_face's_top_atoms'_binding_energies_in_r²SCAN_eV": ["Ti bonded to 5 N, 0.2 Å deep: 454.80", "Ti bonded to 6 N, 2.2 Å deep: 454.55"], "structure": {"about": "In Å, with z along the outward normal. The atoms with lines are numbered, and the rest of the species and the slab's nearest atoms follow.", "cell_ang": [[10.77, 0.0, 0.0], [0.0, 10.77, 0.0], [0.0, 0.0, 23.0]], "atoms": ["O1 0.00 0.00 0.00", "C2 -0.92 0.66 0.57", "C3 -0.80 0.84 2.06", "C4 -1.92 1.65 2.69", "Ti5 -2.20 1.40 -2.03", "Ti6 -0.53 3.90 -1.96", "O -1.92 1.17 -0.01", "H -1.75 1.76 3.77", "H -1.97 2.64 2.24", "H -2.88 1.16 2.54", "H 0.17 1.32 2.23", "H -0.71 -0.16 2.51", "H -0.48 3.91 -0.20", "Ti 0.27 -0.25 -2.03", "N -0.11 1.84 -2.12", "N -0.96 5.97 -2.06", "N -2.20 1.41 -4.15", "N 1.54 4.31 -2.07", "N -2.62 3.48 -2.06", "N -4.28 0.99 -2.05", "N -1.80 -0.70 -2.12", "N -0.54 3.89 -4.18", "Ti 1.11 6.37 -2.18", "Ti 1.94 2.24 -2.18", "Ti -4.68 3.06 -2.18", "Ti -3.03 5.55 -2.18", "Ti -0.15 1.83 -4.18", "Ti -3.86 -1.08 -2.19", "Ti -1.77 -0.64 -4.20", "Ti -2.58 3.47 -4.18", "Ti -4.25 1.00 -4.19", "Ti 1.50 4.30 -4.19", "Ti -0.95 5.93 -4.20", "N 2.36 0.17 -2.05", "N 0.70 8.44 -2.04"]}, "run_times": ["the ground state of a slab in VASP, in PBEsol and then RPBE and then r²SCAN (115 atoms): 1,996 s on 16 vCPUs (Intel Xeon).", "a core hole of a slab in VASP, in PBEsol and then RPBE and then r²SCAN, 6 runs (115 atoms): 2,377 to 4,146 s each on 16 vCPUs (AMD EPYC, Intel Xeon)."]}